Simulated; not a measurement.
{"formula": "TlBiS2", "space_group": "R-3m", "property": "point defect", "of": {"defect": "S vacancy"}, "method": {"name": "HSE06 supercell at one k-point, with the atoms held where r²SCAN+rVV10 left them after a search in PBEsol, and corrected for its size", "program": "VASP 6.6.1, with our DFT code for the band gap and the permittivities, our DFT code for the step to the valence-band top, and pydefect 0.10.1 for the correction", "known_error": "Seven anion vacancies' levels were 0.5 eV from measured ones on average. Any check of this hybrid's levels against measurement, here or in the notes, used r²SCAN's step from the supercell's highest filled level to the valence-band top. None was repeated with the hybrid's own step, which is used here. That step is calculated in our DFT code, and is taken to be the same in VASP."}, "notes": ["Charges from +2 to 0 were calculated, in a supercell of 48 atoms whose images lie 11.3 Å apart. There, at one mean-value k-point, away from Γ, VASP relaxed seven defect structures with PBEsol, and then, with r²SCAN+rVV10, the best at each charge that the defect held. A relaxation stops, often at its first step in the second functional, once it is predicted to gain under 4 meV more in the first or 8 meV in the second, and that gain is counted. One that runs out of steps may have up to 50 meV left. The size correction (after Kumagai and Oba) uses a static permittivity of 63 to 101 by axis.", "The remaining notes are on the crystal's structure and ground state.", "The ground state's two gaps alone don't show whether spin–orbit coupling has inverted the bands.", "Without spin–orbit coupling, the gap in r²SCAN+rVV10 of a compound of Pb, Bi or Po can be far wider than the real one, as it is in PbTe and Bi₂Te₃.", "With spin–orbit coupling a gap in r²SCAN+rVV10 is usually too narrow, unless the bands are inverted, so it needn't be nearer the real one than the gap without."], "caution": "Some of these results are doubtful; see the notes after them.", "values": {"host_band_gap_eV": 0.83, "stable_charges": [2, 0], "further_charges_may_be_stable": true, "transition_levels": [{"charges": "+2/0", "above_valence_band_eV": 0.64, "below_conduction_band_eV": 0.2}]}, "structure": {"cell": {"a": 4.095, "c": 22.098}, "sites": [["Tl", "3a", 0, 0, 0], ["Bi", "3b", 0, 0, 0.5], ["S", "6c", 0, 0, 0.2376]], "relaxed_in": "r²SCAN+rVV10", "starting_structure": "a measured one from the Crystallography Open Database"}, "ground_state": {"method": "r²SCAN+rVV10", "program": "our DFT code", "energy_above_hull_meV_per_atom": 0, "magnetic_order": "none"}, "notes_on_the_results": {"notes": ["VASP then ran HSE06 on three of the defect's structures and on the perfect cell, with the atoms held. Those are the states that were stable in r²SCAN or might become so, and the hybrid hasn't tested any other charge. The valence-band top is the perfect cell's highest level, moved by HSE06's own step from its k-point to the true top, and the gap of 0.8 eV is HSE06's by our DFT code. These values leave out spin–orbit coupling, which narrows the ground state's gap by 0.52 eV. The step from the perfect cell's highest filled level to the valence-band top is 0.60 eV, by two HSE06 runs in our DFT code on r²SCAN+rVV10's structures: the perfect supercell at its one k-point, and the crystal's own cell on a k-mesh. Having only one k-point shifts that level, usually downwards through the exact exchange, and counting the step from it cancels that error.", "As the Fermi level rises through the gap, the defect's charge goes from +2 to 0. (+2/0) lies 0.64 eV above the valence-band top and 0.20 eV below the conduction-band bottom. It takes more than one electron at once (negative U), and there the charge +1 lies 0.14 eV higher. No negative state was found to be stable in the gap.", "Counting from the valence-band top, the study from r²SCAN+rVV10's energies, in the same gap, has (+2/0) at 0.53 eV.", "At a charge of +2, its 3 nearest Bi (at first 2.84 Å away) move about 0.05 Å outwards, and its 3 nearest Tl (at first 3.17 Å away) move about 0.05 Å inwards. At a charge of 0, its 3 nearest Bi (at first 2.84 Å away) move about 0.2 Å inwards, and its 3 nearest Tl (at first 3.17 Å away) move by under 0.05 Å on average.", "No run was made at a negative charge, since the search stops where PBEsol shows no level of the defect's own for more electrons, so such a state isn't ruled out."]}, "run_times": {"this_property": ["Our DFT code, r²SCAN single point, 2 runs (4 atoms): 3 s (100 k-points) and 3 s (392 k-points) on 4 vCPUs (AMD EPYC).", "Our DFT code, r²SCAN single point with band energies, 2 runs (4 atoms, 256 k-points): 3 s (bands at 14 k-points) and 5 s (bands at 150 k-points) on 4 vCPUs (AMD EPYC).", "Our DFT code, HSE06 single point with band energies (4 atoms, 196 k-points, bands at 1 k-point): 44 s on 16 vCPUs (Intel Xeon).", "Our DFT code, r²SCAN single point with band energies (4 atoms, 196 k-points, bands at 4 k-points): 7 s on 4 vCPUs (Intel Xeon).", "Our DFT code, r²SCAN DFPT Γ-point phonons, permittivity and Born charges with their ground state (4 atoms, 392 k-points, further k-points of its own for the field's response): 30 s on 16 vCPUs (Intel Xeon).", "Our DFT code, r²SCAN DFPT Γ-point phonons with their ground state (4 atoms, 1,728 k-points): 38 s on 16 vCPUs (Intel Xeon).", "pydefect, finite-size charge corrections, 8 runs: 2 to 3 s each on 4 vCPUs (AMD EPYC), summing to 21 s.", "Our DFT code, HSE06 single point of the perfect supercell for the step to the valence-band top (48 atoms, 1 k-point): 34 s on 16 vCPUs (Intel Xeon).", "Our DFT code, HSE06 single point with band edges for the step to the valence-band top (4 atoms, 196 k-points): 28 s on 16 vCPUs (Intel Xeon).", "Its runs, timed or not, include those on the perfect crystal, and the semilocal search for the defect's structures."]}}